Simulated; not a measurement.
{"formula": "Sr2YbNbO6", "space_group": "P2_1/c", "property": "altermagnetism and spin splitting", "method": {"name": "r²SCAN", "program": "dft", "known_error": "Its classing of a given order agreed with a second analysis for all 137 antiferromagnets in our tests, so it is as sure as the calculated order and structure."}, "notes": ["These values belong to the calculated collinear order, which may well not be the real one, and another order would have others.", "In the calculated order, spins are opposed in all of the Yb–Yb pairs at 5.79 Å and in none at 5.81 Å. The real crystal's pattern can be another.", "The values leave out spin–orbit coupling.", "The remaining notes are on the crystal's structure and ground state.", "r²SCAN binds trivalent Yb too weakly, by about 0.6 eV for each Yb atom beyond its usual error, and divalent YbCl₂ by 0.4, in our tests against measurement. It also puts Yb's filled 4f levels too high, which narrows the gap of a compound of divalent Yb or closes it.", "Beside the open 4f shell of trivalent Ce, Eu or Yb, the gap in r²SCAN usually opens at the 4f levels, and was 4 to 8 times too narrow in our tests on five oxides.", "With spin–orbit coupling a gap in r²SCAN is usually too narrow, so it needn't be nearer the real one than the gap without.", "r²SCAN can choose the wrong magnetic order, or give one to a crystal that really has none."], "caution": "The crystal's structure or ground state is in some doubt; see the notes after the results.", "values": {"is_altermagnet": false, "largest_spin_moment_within_a_sphere_μB": 0.94, "best_other_order_less_best_altermagnet_meV_per_magnetic_atom": -0.7}, "structure": {"cell": {"a": 5.787, "b": 5.833, "c": 10.012, "beta": 125.1}, "sites": [["Sr", "4e", 0.2572, 0.0334, 0.7498], ["Yb", "2a", 0, 0, 0], ["Nb", "2d", 0.5, 0, 0.5], ["O", "4e", 0.1865, 0.0221, 0.2631], ["O", "4e", 0.2659, 0.7023, 0.0385], ["O", "4e", 0.3433, 0.226, 0.0429]], "relaxed_in": "r²SCAN", "starting_structure": "a measured one from the Crystallography Open Database"}, "ground_state": {"method": "r²SCAN", "program": "dft", "energy_above_hull_meV_per_atom": 0, "magnetic_order": "antiferromagnetic"}, "notes_on_the_results": {"notes": ["It isn't an altermagnet, since a translation takes one spin's atoms to the other's, which makes the two spins' bands the same at every k-point. Of the orders that were searched, the best altermagnet lies 0.7 meV per Yb higher. That compares the best order of each sort on the structure and k-points of the search's rougher runs, and so leaves out what each gains by relaxing.", "The remaining notes are on the crystal's structure and ground state.", "The ground state's band edges weren't searched for again with spin–orbit coupling, so its gap with that may be too wide."]}}